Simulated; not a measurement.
{"formula": "LuScO2I2", "space_group": "C2/m", "property": "band gap", "method": {"name": "HSE06, without phonons or spin–orbit coupling, but for the values that name the coupling", "program": "dft", "known_error": "In our tests on 150 semiconductors to which it gave 1 to 4 eV, HSE06 missed the measured gap by 0.3 eV on average, and was up to about 1 eV too narrow in ionic ones."}, "notes": ["HSE06's band edges were sought on its k-mesh, at points where the ground state's bands lie at or near their edges, and where its own levels pointed to a narrower gap. So a place that symmetry doesn't fix is usually taken from those bands, and is only rough.", "The change that spin–orbit coupling makes to the gap is from HSE06 made self-consistent with it.", "In our tests on 16 gaps under 4 eV, HSE06 with the coupling was 0.2 eV narrower than measured on average, and it can be 1 eV narrower in an ionic crystal.", "Coordinates of k are in the reciprocal axes of the conventional cell."], "values": {"band_gap_eV": 3.47, "gap_type": "indirect", "valence_top_at": "near k = (0.91, 0, 0.15)", "conduction_bottom_at": "zone-boundary point k = (0.5, 0.5, −0.5)", "least_direct_gap_eV": 3.76, "least_direct_gap_at": "zone-boundary point k = (1, 0, 0)", "band_gap_with_spin_orbit_eV": 3.32, "least_direct_gap_with_spin_orbit_eV": 3.61}, "structure": {"cell": {"a": 19.478, "b": 3.913, "c": 7.362, "beta": 91.58}, "sites": [["Lu", "4i", 0.1937, 0, 0.1226], ["Sc", "4i", 0.2042, 0, 0.6219], ["O", "4i", 0.2555, 0, 0.3769], ["O", "4i", 0.2541, 0, 0.8745], ["I", "4i", 0.0818, 0, 0.8354], ["I", "4i", 0.3998, 0, 0.6466]], "relaxed_in": "r²SCAN+rVV10", "starting_structure": "a calculated one, made by putting other elements into a structure from the Materials Project or the Crystallography Open Database and relaxing it with the learned potential PET-OMat"}, "ground_state": {"method": "r²SCAN+rVV10", "program": "dft", "energy_above_hull_meV_per_atom": 7, "band_gap_eV": 2.65, "band_gap_with_spin_orbit_eV": 2.54, "magnetic_order": "none"}, "run_times": {"this_property": ["HSE06 single point with band energies, 2 runs (12 atoms): 22 s (25 k-points, bands at 3 k-points) and 37 s (36 k-points, bands at 4 k-points) on 16 vCPUs (Intel Xeon).", "HSE06+SOC single point with band energies (12 atoms, 25 k-points, bands at 3 k-points): 2.5 min on 32 vCPUs (Intel Xeon).", "Together these used 96 vCPU-minutes."]}}